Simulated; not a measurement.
{"formula": "Ba2CaF8", "space_group": "Cm", "property": "orbital make-up of the electronic states", "method": {"name": "r²SCAN, with Löwdin's projections of the states", "program": "our DFT code", "known_error": "In our tests on 61 crystals, our DFT code and VASP agreed within 0.05 eV on a centre and 1 point on a share nine times in ten, but another choice of orbitals often changes a share by 10 to 60% of itself, and typically moves a centre by 0.1 eV, or by 0.3 for an early metal's d and 0.7 for a metal's p."}, "notes": ["Our DFT code projects the states on free atoms' orbitals, made orthogonal by Löwdin's method, and our own script averages over energy, so counts and shares are approximate.", "A shell's centre is the mean energy of the middle 80% of its filled states, over all its element's atoms, and its marks are the means around their 10% and 90% points. Its count includes its share of the bonds, so a formally empty shell has one too.", "What a shell has below the lowest energy that is counted, as in the 2s bands of N, O and F, is left out, so its count can be short.", "Energies are from the valence-band top, and states are counted down to −12 eV, or −17 for Ba 5p. A shell may have gaps between its marks, so its centre is a mean and needn't be a level. Weight in a distant band can pull a mark far out, and the centre too.", "The shares of the highest filled and the lowest empty state are means over any states that are degenerate with them. Those within 0.3 eV can differ, since a flatter band nearby can outweigh that state.", "The rest of the states lies in shells that aren't named, such as most elements' outer s, or in no orbital, as between the atoms. Most metals' empty p shells aren't projected on, so their neighbours' counts and shares take in part of that weight.", "The empty d shells of Ba and Ca are projected on for the shares, and not for the counts.", "The d shells of Ba and Ca are wide enough to take in part of the neighbours' states, so their weight in the filled states can be too high.", "These states are calculated without spin–orbit coupling, which would split Ba 5p.", "The remaining notes are on the crystal's structure and ground state.", "Where the moments lie on non-metals, the gap in r²SCAN can be far narrower than a hybrid functional's.", "r²SCAN can choose the wrong magnetic order, or give one to a crystal that really has none."], "caution": "The crystal's structure or ground state is in some doubt; see the notes after the results.", "values": {"filled_shells": {"Ba 5p": {"electrons_per_atom": 5.9, "centre_eV": -8.54, "lower_mark_eV": -8.7, "upper_mark_eV": -7.1}, "F 2p": {"electrons_per_atom": 5.6, "centre_eV": -1.43, "lower_mark_eV": -3.1, "upper_mark_eV": -0.4}}, "shares_within_0.3_eV_of_the_valence_band_top_percent": {"F 2p": 96, "Ba 5d": 1, "the rest": 2}, "shares_within_0.3_eV_of_the_conduction_band_bottom_percent": {"F 2p": 97, "Ba 5d": 1, "the rest": 2}, "shares_of_the_highest_filled_state_percent": {"F 2p": 97, "Ba 5d": 1, "the rest": 2}, "shares_of_the_lowest_empty_state_percent": {"F 2p": 96, "Ba 5d": 3, "the rest": 2}, "other_spins_edge_below_the_valence_band_top_eV": 0.08, "other_spins_edge_above_the_conduction_band_bottom_eV": 6.77, "top_and_bottom_have_opposite_spins": false}, "structure": {"cell": {"a": 6.975, "b": 13.117, "c": 4.32, "beta": 121.5}, "sites": [["Ba", "4b", 0, 0.1659, 0], ["Ca", "2a", 0.449, 0, 0.8717], ["F", "2a", 0.2687, 0, 0.2197], ["F", "2a", 0.7816, 0, 0.9112], ["F", "4b", 0.012, 0.3215, 0.4846], ["F", "4b", 0.1953, 0.3589, 0.2685], ["F", "4b", 0.2399, 0.1449, 0.7045]], "relaxed_in": "r²SCAN", "starting_structure": "a calculated one from the Alexandria database"}, "ground_state": {"method": "r²SCAN", "program": "our DFT code", "energy_above_hull_meV_per_atom": 51, "magnetic_order": "ferromagnetic", "kind_of_order_is_decided_in_this_method": false}, "notes_on_the_results": {"notes": ["The highest energy at which Ba 5p holds most of the states is −8.23 eV, and the next band begins 3.55 eV above that.", "The remaining notes are on the crystal's structure and ground state.", "The magnetic order is undecided, since the lowest states are too close to rank with confidence."]}, "run_times": {"this_property": ["Our DFT code, r²SCAN single point with density of states, 2 runs (11 atoms, 6×6×6 k-mesh, 14×14×14 k-mesh for the density of states, spin-polarised): 2.2 to 2.4 min each on 16 vCPUs (AMD EPYC).", "Of these, the runs added for the analysis of the shells (methods run: r²SCAN) used 35 vCPU-minutes.", "Of these, the runs added for the analysis of the band edges (methods run: r²SCAN) used 39 vCPU-minutes.", "A calculation may also rest on runs that weren't added for it."]}}